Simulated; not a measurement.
{"formula": "BaSrMnSe3", "space_group": "Pnma", "property": "surface energy and band edges", "of": {"face": "(1 0 0)", "termination": "Sr, with Se at 0.36 Å, Ba at 1.45 Å, Se at 2.13 Å, Mn at 2.64 Å and Se at 3.75 Å beneath it as cut"}, "method": {"name": "r²SCAN+rVV10 on a slab, with HSE06 for the band edges that are marked so", "program": "dft", "known_error": "Magnets with a gap are untested, and on ten faces of other crystals ionisation energies were on average 0.8 eV too low in r²SCAN and 0.4 eV off in HSE06, and up to 1.7 and 1.1 too low."}, "notes": ["The slab was started in the crystal's magnetic order, and no other was tried at the face.", "The band edges are the crystal's own, and leave out the face's states in the gap.", "The moments are sizes, for each element's outermost atoms, however deep those lie. Each is within a sphere whose radius is about 0.4 of its atom's shortest bond, so a change in that bond at the face changes the value by that alone.", "The cut isn't flat, but goes round some atoms.", "The cut breaks 7.9 Ba–Se (3.28 to 3.31 Å) and 7.9 Sr–Se (3.19 to 3.26 Å) bonds per nm², for the two new faces together.", "The slab's atoms weren't shaken in DFT, so any distortion that orders the orbitals at the face may have been missed. In our tests with a U on six faces whose ions have a choice of orbitals, shaking lowered two surface energies, by 12 and 23%.", "The slab is bare and stoichiometric. A learned potential (PET-OMat) chose its cut and starting positions, from which r²SCAN+rVV10 relaxed it, with its middle held. A reconstruction may have been missed.", "The remaining notes are on the crystal's structure and ground state.", "Without a U, the gap in r²SCAN+rVV10 of a compound with moments on an open d shell can be several times too narrow.", "r²SCAN+rVV10 can choose the wrong magnetic order, or give one to a crystal that really has none."], "structure": {"cell": {"a": 8.972, "b": 4.302, "c": 17.705}, "sites": [["Ba", "4c", 0.2396, 0.25, 0.0408], ["Sr", "4c", 0.0774, 0.25, 0.7821], ["Mn", "4c", 0.1286, 0.25, 0.3639], ["Se", "4c", 0.0048, 0.25, 0.6016], ["Se", "4c", 0.1854, 0.25, 0.226], ["Se", "4c", 0.3823, 0.25, 0.4206]], "relaxed_in": "r²SCAN+rVV10", "starting_structure": "a calculated one from the Open Quantum Materials Database", "slab": {"atoms": 144, "thickness_A": 26.9, "surface_cell": {"a": 8.6, "b": 17.7, "gamma": 90.0}}}, "values": {"surface_energy_J_per_m2": 0.77, "ionisation_energy_eV": 2.96, "electron_affinity_eV": 1.1, "ionisation_energy_hse06_eV": 3.34, "electron_affinity_hse06_eV": 0.79, "gap_at_face_eV": 1.44, "empty_surface_states_below_conduction_bottom_eV": 0.41, "tensile_surface_stress_averaged_over_directions_N_per_m": -0.3, "outer_atoms_move_out_from_slab_middle_A": {"Sr": -0.49}, "moment_within_spheres_of_topmost_atoms_μB": {"Mn": 4.11}, "their_moment_within_spheres_in_the_crystal_μB": {"Mn": 4.15}}, "ground_state": {"method": "r²SCAN+rVV10", "program": "dft", "energy_above_hull_meV_per_atom": 12, "magnetic_order": "antiferromagnetic"}, "notes_on_the_results": {"notes": ["Another cut of this face gives 0.8 J/m²."]}, "run_times": {"this_property": ["The learned potential PET-OMat, first guess at the structure, which DFT may not use (48 atoms): 8 s on 4 vCPUs (AMD EPYC).", "The learned potential PET-OMat, screening and relaxations of candidate slabs, 4 runs: from 63 s (at most 96 atoms, 1 face) to 5.7 min (at most 144 atoms, 7 faces) on 16 vCPUs, summing to 11 min.", "r²SCAN+rVV10 single point, 17 runs (spin-polarised): from 40 s (48 atoms, 18 k-points) to 13 min (144 atoms, 6 k-points, cell with vacuum) on 16 vCPUs (Intel Xeon), summing to 76 min.", "r²SCAN+rVV10 single point, 2 runs (144 atoms, 6 k-points, spin-polarised, cell with vacuum): 7.7 to 8.9 min each on 32 vCPUs (Intel Xeon).", "r²SCAN+rVV10 relaxation in a fixed cell, 10 runs (spin-polarised, cell with vacuum): from 89 s (48 atoms, 4 k-points, 4 steps) to 9.1 min (144 atoms, 2 k-points, 7 steps) on 16 vCPUs, summing to 41 min.", "r²SCAN+rVV10 single point with band energies, 5 runs (spin-polarised): from 31 s (48 atoms, 8 k-points, bands at 1 k-point) to 24 min (144 atoms, 6 k-points, bands at 11 k-points, cell with vacuum) on 16 vCPUs, summing to 52 min.", "r²SCAN+rVV10 single point with band energies, 2 runs (144 atoms, 6 k-points, bands at 14 k-points, spin-polarised, cell with vacuum): 23 to 30 min each on 32 vCPUs (Intel Xeon).", "HSE06 single point with band energies (48 atoms, 4 k-points, bands at 1 k-point, spin-polarised): 76 s on 32 vCPUs (AMD EPYC).", "HSE06 single point, 5 runs (spin-polarised, cell with vacuum): from 6.5 min (48 atoms, 4 k-points) to 30 min (96 atoms, 2 k-points) on 16 vCPUs (Intel Xeon), summing to 89 min.", "Together these used 110 vCPU-hours.", "These runs were for 5 cuts of its faces together."]}}